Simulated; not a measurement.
{"material": "amorphous Sn₅₁Ga₄₉ oxide", "nominal_atomic_percent": {"Ga": 17.79, "O": 63.7, "Sn": 18.51}, "how_its_cells_were_made": "The learned potential PET-MAD-S 1.6 cooled 6 melts of about 101 atoms (starting temperature 3200 to 3600 K) at 70 to 230 K/ps, with its pressure corrected to DFT's, to 45% of their starting temperature, and then to 300 K in a few ps. VASP, in r²SCAN+rVV10 without spin, then relaxed each glass's atoms and volume at 0 K. Springs kept the hot anions from pairing. So fast a quench leaves more disorder than a real glass has, and the composition may really crystallise or unmix.", "cell": "Number 2 of 6. One cell's values scatter about the glass's.", "atoms_in_the_cell": {"Ga": 18, "O": 63, "Sn": 18}, "structure": {"method": "A learned potential's quench, last relaxed in r²SCAN+rVV10 by our DFT code.", "cubic_cell_side_angstrom": 10.622, "positions_angstrom": {"Ga": [[3.92, 10.36, 4.93], [10.03, 2.24, 3.3], [7.3, 5.58, 4.54], [0.17, 3.79, 0.55], [7.03, 2.5, 3.72], [6.61, 0.19, 6.22], [1.47, 5.52, 2.87], [2.46, 2.75, 4.79], [4.65, 8.51, 7.54], [6.61, 8.66, 3.34], [2.15, 7.6, 5.5], [9.03, 4.29, 8.53], [8.2, 4.45, 1.37], [9.45, 7.35, 2.85], [8.94, 10.5, 8.86], [5.83, 4.88, 9.56], [6.71, 2.94, 6.86], [7.64, 7.01, 8.0]], "O": [[10.41, 0.3, 2.06], [1.4, 4.12, 4.12], [1.04, 8.52, 7.22], [7.37, 4.25, 3.17], [3.36, 4.21, 5.96], [7.41, 9.73, 4.72], [2.31, 9.42, 5.06], [4.94, 4.26, 8.0], [5.76, 1.9, 2.57], [7.42, 5.23, 8.55], [5.62, 9.37, 9.0], [1.0, 2.32, 10.62], [5.48, 6.45, 4.6], [5.26, 1.29, 0.1], [5.95, 7.14, 7.26], [5.88, 7.38, 2.01], [4.11, 4.45, 2.59], [2.63, 6.73, 3.86], [9.03, 7.72, 7.1], [7.86, 7.31, 3.87], [10.54, 0.77, 8.22], [9.83, 3.59, 2.11], [3.21, 6.89, 1.4], [8.23, 0.69, 10.28], [2.11, 5.05, 8.66], [1.49, 4.99, 1.07], [9.19, 3.93, 10.32], [6.6, 9.83, 1.62], [4.02, 4.05, 10.34], [3.37, 1.67, 1.77], [4.86, 9.62, 3.49], [3.5, 7.18, 6.74], [10.21, 0.24, 5.5], [10.49, 4.1, 7.34], [8.39, 2.67, 7.66], [8.81, 6.2, 1.36], [6.51, 4.12, 0.53], [4.14, 9.3, 0.63], [4.93, 6.53, 9.93], [3.29, 9.85, 8.14], [10.11, 9.15, 9.47], [8.1, 10.28, 7.24], [7.6, 7.77, 9.79], [6.97, 1.8, 5.37], [5.82, 1.42, 7.58], [9.66, 2.96, 4.97], [10.29, 8.59, 4.19], [1.6, 2.33, 6.45], [1.19, 1.6, 3.56], [3.78, 1.5, 4.75], [0.46, 7.65, 1.35], [8.8, 8.73, 1.64], [8.61, 5.46, 5.79], [1.76, 10.24, 10.46], [10.46, 5.98, 3.57], [5.09, 9.75, 6.21], [1.02, 6.25, 6.14], [3.06, 1.79, 8.78], [2.08, 7.45, 9.67], [2.17, 9.92, 2.4], [6.27, 4.33, 5.73], [9.99, 6.22, 9.18], [8.36, 1.43, 2.95]], "Sn": [[1.32, 9.98, 8.54], [2.91, 3.4, 7.74], [4.84, 5.59, 6.38], [4.42, 6.35, 2.93], [4.83, 3.12, 1.27], [1.56, 1.03, 1.3], [10.19, 2.06, 6.7], [4.81, 0.2, 1.85], [9.49, 7.57, 0.02], [0.81, 10.22, 3.92], [2.18, 8.55, 0.88], [0.91, 6.69, 8.08], [5.83, 8.22, 0.1], [4.64, 0.59, 8.96], [2.97, 5.72, 10.4], [8.48, 0.06, 1.47], [9.04, 9.12, 5.74], [10.4, 4.89, 5.3]]}}, "density": {"method": "The volume that VASP's r²SCAN+rVV10 gave after the learned potential's quench.", "known_error": "It was 4% from the measured density (root mean square) in 45 oxide glasses and dense films.", "g_per_cm3": 6.1}, "thermal_conductivity": {"method": "Calculated by the harmonic theory of Allen and Feldman, in r²SCAN+rVV10 without spin, by our plane-wave PAW DFT code. That relaxed the cell's atoms again at its volume, to 0.003 eV/Å, and found its force constants by perturbation theory, at 500 eV and Γ. They were interpolated to 4×4×4 wavevectors, with the long-ranged forces of the Born charges. A mode's diffusivity sums its couplings to the others by the heat flux, and we gave that sum's delta function a Gaussian's standard deviation of 1.1 meV, which is four spacings of the lower half of the modes. The modes have Bose–Einstein statistics, and the structure is frozen at every temperature. Anharmonicity, the long free paths of sound waves, any electrons' heat and a film's interfaces are left out.", "known_error": "It usually reads low, and it failed its check on films. For about 55 bulk oxide glasses at room temperature, it gave a median 0.8 of the measured value, and 0.65 to 1.1 for eight in ten. About a quarter of those were measured as diffusivities, which we multiplied by our own heat capacities. For 19 oxide and nitride films the median was 0.8 too, but that range was 0.5 to 1.6, and it predicted the changes between one laboratory's films no better than assuming none. In–Zn and In–Ga–Zn oxides read 0.45 to 0.75, and no oxide of Hf or Zr could be checked. Other temperatures are nearly unchecked, and the cold values can be much lower still, as Si₃N₄'s was at 100 K.", "at_300_k_w_per_m_k": 0.868, "along_x_y_and_z_at_300_k_w_per_m_k": [0.917, 0.899, 0.788], "by_temperature_w_per_m_k": {"100 K": 0.471, "150 K": 0.63, "200 K": 0.738, "250 K": 0.814, "300 K": 0.868, "400 K": 0.935, "500 K": 0.973, "600 K": 0.996}}, "dielectric_response": {"method": "Perturbation theory in r²SCAN+rVV10 by our DFT code, on a shifted 2×2×2 mesh, with the ions' part from the harmonic modes at Γ. One soft mode can dominate that part in a cell.", "known_error": "These weren't themselves checked against measurements. In 356 oxide cells both constants were a median 2% above those of a method in VASP, whose static constant erred by about 25% against measured oxides. That one was 1.6 to 1.8 times too high for five of nine films with much La or Zr, and only 0.4 to 0.6 of the four highest measured constants, those of Nb₂O₅, SrTa₂O₆, LaLuO₃ and a bismuth borate.", "electronic_dielectric_constant": 4.04, "static_dielectric_constant": 13.9, "mean_born_charges_e": {"Ga": 3.11, "O": -2.04, "Sn": 4.05}}, "notes_on_the_results": {"remarks": ["1 of the 6 melts showed Bragg peaks at first, and ended amorphous only when cooled again, faster."]}, "run_times": ["r²SCAN+rVV10 relaxation, perturbation theory with a field and Allen–Feldman sums in our DFT code (99 atoms): 573 s on 16 vCPUs (AMD EPYC)."]}